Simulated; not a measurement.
{"formula": "K2HgBr2Cl2", "space_group": "Pbam", "property": "refractive index and optical absorption", "method": {"name": "r²SCAN+rVV10 by independent particles, moved to HSE06's gap, without excitons, local fields, phonons or spin–orbit coupling", "program": "dft", "known_error": "In our tests on 54 crystals with direct gaps over 1.2 eV, it missed the refractive index measured below the gap by 3% on average, while Abbe numbers were about a quarter too high, and absorption near the edge was often only half the measured."}, "notes": ["If p, d or f levels of Hg form a band edge, spin–orbit coupling mixes them, which can brighten a weak or forbidden transition, though not one that parity forbids, and can shrink the spread between polarisations.", "The onsets share the error of HSE06's gap. In our tests on 150 semiconductors to which it gave 1 to 4 eV, HSE06 missed the measured gap by 0.3 eV on average, and was up to about 1 eV too narrow in ionic ones.", "The remaining notes are on the crystal's structure and ground state.", "The gap of a halide in r²SCAN+rVV10 is typically 25 to 35% too narrow, by our tests."], "caution": "Some of these results are doubtful; see the notes after them.", "values": {"refractive_index_at_long_wavelengths": 1.82, "electronic_permittivity": 3.31, "refractive_index_at_589_nm": 1.88, "refractive_index_at_589_nm_by_polarisation": {"along a": 1.86, "along b": 1.87, "along c": 1.89}, "birefringence_at_long_wavelengths": 0.024, "birefringence_at_589_nm": 0.032, "abbe_number": 19, "onset_of_direct_absorption_at_1_per_μm_eV": 3.81, "onset_above_band_gap_eV": 0.53, "onset_of_direct_absorption_at_10_per_μm_eV": 4.06, "direct_absorption_at_589_nm_per_μm": 0, "efficiency_of_an_ideal_solar_cell_0.5_μm_thick_by_direct_absorption_percent": 0.6}, "structure": {"cell": {"a": 7.89, "b": 12.45, "c": 4.296}, "sites": [["K", "4g", 0.0985, 0.3119, 0], ["Hg", "2b", 0, 0, 0.5], ["Br", "4g", 0.2346, 0.055, 0], ["Cl", "4h", 0.1165, 0.8069, 0.5]], "relaxed_in": "r²SCAN+rVV10", "starting_structure": "a calculated one, made by putting other elements into a structure from the Materials Project or the Crystallography Open Database and relaxing it with the learned potential PET-OMat"}, "ground_state": {"method": "r²SCAN+rVV10", "program": "dft", "energy_above_hull_meV_per_atom": 2, "magnetic_order": "none"}, "notes_on_the_results": {"notes": ["Every transition is moved up by 0.72 eV, which makes the least direct gap 3.28 eV, as in HSE06. That is also its band gap.", "The transition across r²SCAN+rVV10's least direct gap, at Γ, is forbidden or nearly so: its Kane energy 2|p|²/m is under 0.01 eV. The first transition at that point whose mean Kane energy is 1 eV or more lies 0.58 eV higher.", "Direct absorption that is under 1 per μm, but can still matter in a thick piece, begins at the least direct gap of 3.28 eV.", "Some polarisation reaches 1 per μm at 3.64 eV, and at 3.86 eV all of them do, a spread of 0.23 eV. By axis, it is first reached at 3.86 eV along a, 3.81 eV along b and 3.64 eV along c.", "Up to 10 eV, the mean ε₂, smoothed by 0.1 eV, has peaks of 2.4 at 4.8 eV, 3.5 at 6.5 eV, 3.3 at 8.4 eV and 3.7 at 9.2 eV.", "Spin–orbit coupling, which is left out, narrows the least direct gap by 0.07 eV, and may move the onsets by as much."]}, "run_times": {"this_property": ["HSE06 single point with band energies (14 atoms, 30 k-points, bands at 6 k-points): 42 s on 16 vCPUs (Intel Xeon).", "r²SCAN+rVV10 single point with independent-particle optics (14 atoms, 48 k-points, 24-point k-mesh for the optics, 140 bands, k·p interpolation between the k-points): 2.1 min on 4 vCPUs (Intel Xeon).", "r²SCAN+rVV10 single point with independent-particle optics (14 atoms, 48 k-points, 1 k-point for the optics, 32 empty bands): 64 s on 4 vCPUs (Intel Xeon).", "Together these used 24 vCPU-minutes."]}}